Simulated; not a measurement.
{"formula": "Ca2Nb2O7", "space_group": "P2_1", "property": "vacancy", "of": {"defect": "Nb vacancy", "site": ["Nb", "2a", 0.4119, 0.4411, 0.1742], "charge": 0}, "method": {"name": "r²SCAN supercell, relaxed in a fixed cell", "program": "dft", "known_error": "In 25 pure metals the vacancy's energy was 0.3 eV from the measured one on average and up to 1.1 eV off, and five vacancies other than O's in compounds with a gap were 0.2 to 1.1 eV too low; no alloy or metallic compound was checked, and of magnetic compounds only two oxides, whose O vacancies were 0.3 and 0.9 eV too high."}, "notes": ["It is in a supercell of 88 atoms that repeats every 9.4 Å.", "In the compound the chemical potential of Nb is at most its element's, and wherever it is lower, the vacancy costs less by as much.", "Only the neutral defect was calculated, though in a crystal with a gap a charged one may cost less.", "An element's sites are numbered in the order in which the structure lists them.", "The remaining notes are on the crystal's structure and ground state.", "In a wide-gap oxide of Ti, V, Nb, Ta, Mo or W, the gap in r²SCAN is typically 0 to 15% below the measured edge of absorption, by our tests."], "caution": "Some of these results are doubtful; see the notes after them.", "structure": {"cell": {"a": 7.677, "b": 5.484, "c": 13.432, "beta": 98.31}, "sites": [["Ca", "2a", 0.1398, 0, 0.0661], ["Ca", "2a", 0.23, 0.4196, 0.4144], ["Ca", "2a", 0.2829, 0.9034, 0.6233], ["Ca", "2a", 0.3581, 0.4278, 0.8982], ["Nb", "2a", 0.0323, 0.4177, 0.616], ["Nb", "2a", 0.0784, 0.9368, 0.823], ["Nb", "2a", 0.4119, 0.4411, 0.1742], ["Nb", "2a", 0.4739, 0.9171, 0.382], ["O", "2a", 0.0163, 0.0981, 0.6807], ["O", "2a", 0.05, 0.6866, 0.52], ["O", "2a", 0.0731, 0.206, 0.9047], ["O", "2a", 0.1171, 0.611, 0.7244], ["O", "2a", 0.1358, 0.716, 0.9269], ["O", "2a", 0.1729, 0.3327, 0.1941], ["O", "2a", 0.2225, 0.9837, 0.3899], ["O", "2a", 0.2716, 0.3151, 0.5873], ["O", "2a", 0.3269, 0.0067, 0.8022], ["O", "2a", 0.3664, 0.7328, 0.1149], ["O", "2a", 0.4128, 0.2374, 0.0617], ["O", "2a", 0.4277, 0.5947, 0.3215], ["O", "2a", 0.4608, 0.6849, 0.5213], ["O", "2a", 0.4964, 0.608, 0.7274]], "relaxed_in": "r²SCAN", "starting_structure": "a calculated one from the Materials Project"}, "values": {"formation_energy_with_its_atom_put_in_its_element_eV": 13.53, "the_same_with_no_atom_moved_eV": 19.06, "element_as": "bcc Nb (space group Im-3m)", "change_of_net_moment_muB": 1.0}, "ground_state": {"method": "r²SCAN", "program": "dft", "energy_above_hull_meV_per_atom": 0, "magnetic_order": "none"}, "notes_on_the_results": {"notes": ["Of the sites that DFT relaxed, the cheapest is Nb3.", "Relaxing moves the nearest atoms: 5 O by between 0.80 Å inwards and 0.10 Å outwards. That counts only the distance from the site, and the whole move is up to 1.63 Å. The distances that shorten by 0.4 Å or more, to under 3.6 Å, are 1 O–O from 2.84 to 1.30 Å, 1 O–O from 2.75 to 1.41 Å, 1 Ca–O from 4.49 to 3.41 Å, 1 Ca–O from 4.91 to 3.44 Å, 1 Nb–O from 4.52 to 3.50 Å, 1 O–O from 2.91 to 2.29 Å and 3 more, which may include new bonds.", "The crystal's gap in r²SCAN is 3.60 eV, and the vacancy leaves 1.0 empty states in it, about 1.8 eV above the valence band. Its filled levels lie up to about 0.2 eV above the valence band.", "Many real oxides, nitrides and halides trap a hole on one or two anions beside a cation's vacancy, and a functional without exact exchange tends to spread it. So such a vacancy's empty levels may lie much deeper in the gap, and nothing here shows that it is a shallow acceptor.", "A learned potential (PET-OMat) gave DFT its first guesses. It also pushed the atoms around this vacancy to look for other minima, and found three low ones. None of those led DFT to a clearly lower form. From the undistorted crystal, DFT reached the same energy. 12 further starting structures for DFT, on two of the sites, had a new bond or two between the vacancy's anions. Those gave no clearly lower form. Also relaxed: Nb3 from a pushed guess, 0.19 eV higher (its largest move is O's 1.68 Å, its shortest new contact is O–O at 1.29 Å and its highest filled level lies about 0.4 eV above the valence band); Nb3 from another pushed guess, 0.21 eV higher (its largest move is O's 1.73 Å, its shortest new contact is O–O at 1.30 Å and its highest filled level lies about 0.4 eV above the valence band); Nb2 from a pushed guess, 0.24 eV higher (its largest move is O's 1.60 Å and its shortest new contact is O–O at 1.31 Å); Nb2 from another pushed guess, 0.39 eV higher; Nb2 from its first guess, 0.45 eV higher; Nb3 from another pushed guess, 0.47 eV higher; Nb2 from another pushed guess, 0.54 eV higher; Nb1 from its first guess, 1.11 eV higher; Nb4 from its first guess, 1.13 eV higher; Nb4 from the undistorted crystal, 1.62 eV higher; Nb2 from a starting structure with bonded anions, 1.81 eV higher; Nb2 from a starting structure with bonded anions, 2.02 eV higher; and 4 more."]}, "run_times": {"this_property": ["The learned potential PET-OMat, relaxations of a supercell with a vacancy (87 atoms, 4 defect positions): 7.9 min on 16 vCPUs (AMD EPYC).", "r²SCAN relaxation in a fixed cell, 56 runs (9 k-points): from 62 s (88 atoms, 7 steps) to 11 min (87 atoms, spin-polarised, 33 steps) on 16 vCPUs (AMD EPYC), summing to 2.4 h.", "r²SCAN single point, 57 runs: from 34 s (44 atoms, 36 k-points) to 2.5 min (87 atoms, 9 k-points, spin-polarised) on 16 vCPUs (AMD EPYC), summing to 70 min.", "r²SCAN single point (44 atoms, 18 k-points): 47 s on 4 vCPUs (AMD EPYC).", "Together these used 59 vCPU-hours.", "Its runs, timed or not, include those on the perfect crystal, but not any shared ones behind its element's energy."]}}